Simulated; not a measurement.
{"formula": "AlZr4Se8", "space_group": "F-43m", "property": "optical response and colour of a metal", "method": {"name": "r²SCAN", "program": "dft", "known_error": "In our tests on 21 metals, its reflectance near 633 nm missed the measured one by 4 percentage points in the median, but by 19 to 28 in copper, TiN and AuAl₂, and in an earlier test by 38 in VN."}, "notes": ["The spectrum is that of independent particles, without local fields or spin–orbit coupling. The free electrons' damping isn't calculated, but taken as 0.1 eV. The transitions between bands are smeared by 0.1 eV, and their lifetimes, which would smooth peaks and dips, are left out.", "A reflectance is a flat surface's at normal incidence, and the colour is that of its mirror reflection in daylight. They and ε are means over polarisations. The film is free-standing and has that mean ε, and the sunlight is AM1.5G. The sphere is far smaller than the wavelength, and a value for a range is a mean over photon energy.", "The lowest plasmon is taken as the first energy at which ε₁ rises through zero with an ε₂ under 2, or under 5 if that zero is sharp. The strongest peak of energy loss can lie far higher. Over 8 eV ε₁ often grazes zero, so the plasmon can be many eV wide, and another zero could have counted. Its energy hasn't been tested against measurement."], "values": {"unscreened_plasma_energy_of_free_electrons_eV": 1.78, "lowest_plasmon_eV": 18.71, "interband_onset_eV": null, "reflectance_percent": {"450 nm": 38, "550 nm": 34, "633 nm": 26, "650 nm": 25}, "permittivity_at_633_nm": {"ε1": 9.2, "ε2": 2.0}, "interband_ε2": {"0.5 eV": 23, "0.75 eV": 8.9, "1 eV": 6.4, "1.25 eV": 4.0, "1.5 eV": 1.8, "2 eV": 2.1, "3 eV": 6.1, "5 eV": 10}, "colour_CIELAB": {"L*": 64, "a*": -6, "b*": -5, "C*": 8}, "sunlight_absorbed_by_an_opaque_piece_percent": 71, "daylight_through_a_10_nm_film_percent": 52, "absorption_of_a_small_sphere_in_water_um2_per_um3": {"400 to 700 nm": 11, "700 to 1350 nm": 6.2}, "mean_interband_ε2_from_800_to_2500_nm": 6.5}, "structure": {"cell": {"a": 10.844}, "sites": [["Al", "4a", 0, 0, 0], ["Zr", "16e", 0.3888, 0.3888, 0.3888], ["Se", "16e", 0.1288, 0.1288, 0.1288], ["Se", "16e", 0.6315, 0.6315, 0.6315]], "relaxed_in": "r²SCAN", "starting_structure": "a calculated one, made by putting other elements into a structure from the Materials Project or the Crystallography Open Database and relaxing it with the learned potential PET-OMat"}, "ground_state": {"method": "r²SCAN", "program": "dft", "energy_above_hull_meV_per_atom": 25, "magnetic_order": "none"}, "notes_on_the_results": {"notes": ["The mean ε₁ first rises through zero at 0.28 eV, but with an ε₂ of 24 that is too damped to count as a plasmon. The lowest zero that is sharp, or has little loss, is the plasmon at 18.71 eV.", "Up to 8 eV, the mean ε₂ of the transitions between bands has local peaks of 33 at 0.4 eV, 11 at 2.6 eV and 13 at 5.6 eV. It is already over 1 at 0.3 eV, the lowest energy that is looked at, so no onset is given. A clear window, in which it stays under 1 just above the plasmon, is looked for only where the plasmon lies under 5 eV.", "Between 0.5 and 5 eV, a small sphere of it in water absorbs with its most prominent peak at 2.97 eV, where its cross-section for each volume is 27 μm² per μm³ and ε is 2.4 + 6.6i. The sphere's plasmon needs ε₁ near −3.5 and a small ε₂."]}, "run_times": {"this_property": ["r²SCAN single point with independent-particle optics (13 atoms, 6×6×6 k-mesh, 200 bands, k·p interpolation between the k-points): 99 s on 4 vCPUs (AMD EPYC)."]}}